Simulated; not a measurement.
{"material": "amorphous Ge₂₀Sb₇S₅₀Te₂₃", "nominal_atomic_percent": {"Ge": 20.0, "S": 50.0, "Sb": 7.0, "Te": 23.0}, "how_its_cells_were_made": "A learned potential (a NEP) cooled 6 melts of about 100 atoms (starting temperature 1200 K) at 0.7 K/ps, under 0.3 GPa, and another, PET-MAD, annealed them. VASP, in r²SCAN+rVV10 without spin, then relaxed each glass's atoms and volume at 0 K. The melts were cooled under a load, which was chosen to bring six trial glasses near their measured densities. So fast a quench leaves more disorder than a real glass has, and the composition may really crystallise or unmix.", "cell": "Number 1 of 6. One cell's values scatter about the glass's.", "atoms_in_the_cell": {"Ge": 20, "S": 49, "Sb": 6, "Te": 23}, "structure": {"method": "A learned potential's quench, last relaxed in r²SCAN+rVV10 by our DFT code.", "cubic_cell_side_angstrom": 14.331, "positions_angstrom": {"Ge": [[8.1, 10.31, 12.42], [1.12, 4.86, 8.42], [5.1, 8.6, 12.98], [8.49, 11.24, 3.97], [2.13, 9.99, 14.12], [5.05, 0.81, 10.37], [7.58, 3.9, 3.19], [4.54, 8.83, 6.78], [6.34, 0.52, 3.7], [1.92, 2.2, 10.44], [7.82, 13.46, 11.24], [6.19, 9.19, 9.7], [8.11, 7.51, 3.4], [9.91, 11.45, 0.82], [4.62, 7.56, 4.16], [11.47, 8.36, 1.75], [5.36, 2.48, 1.09], [0.16, 7.79, 0.24], [3.1, 1.92, 13.02], [13.5, 6.93, 7.17]], "S": [[4.28, 9.88, 0.29], [8.29, 1.06, 12.18], [9.81, 12.84, 10.51], [6.49, 0.59, 1.47], [2.94, 6.24, 3.67], [5.41, 4.06, 2.68], [1.09, 1.25, 12.28], [13.68, 14.18, 14.32], [0.83, 5.74, 0.76], [7.0, 12.16, 12.89], [9.41, 7.49, 1.56], [3.22, 3.63, 11.56], [4.68, 0.4, 12.54], [0.32, 2.86, 9.08], [8.28, 9.79, 10.26], [10.71, 10.05, 7.79], [6.06, 2.78, 9.96], [5.98, 3.31, 13.47], [7.83, 2.08, 4.51], [4.63, 6.49, 12.88], [5.5, 6.93, 6.11], [3.13, 2.12, 0.88], [6.1, 7.76, 2.45], [6.27, 13.46, 9.6], [3.98, 9.62, 4.78], [11.37, 6.88, 6.57], [12.31, 7.74, 14.11], [7.95, 11.08, 1.81], [3.08, 0.63, 9.32], [10.13, 13.65, 0.65], [8.58, 9.11, 4.92], [4.16, 0.94, 3.96], [11.58, 10.6, 2.04], [12.82, 7.6, 3.29], [7.26, 8.62, 13.53], [8.22, 5.58, 4.58], [5.96, 10.27, 7.76], [3.31, 4.91, 8.48], [5.94, 7.01, 9.38], [1.24, 8.49, 12.72], [4.6, 9.82, 11.13], [14.18, 8.85, 6.31], [10.19, 10.39, 13.2], [1.86, 12.03, 13.32], [0.89, 9.44, 1.58], [8.73, 3.84, 1.34], [2.75, 8.59, 8.04], [0.28, 5.16, 6.38], [11.89, 9.8, 9.43]], "Sb": [[13.75, 11.98, 13.21], [12.22, 14.2, 1.98], [11.93, 8.95, 5.27], [10.68, 0.69, 11.64], [7.14, 5.34, 14.23], [3.5, 7.05, 9.86]], "Te": [[0.59, 12.62, 2.99], [12.06, 4.28, 3.28], [14.2, 6.79, 9.68], [10.73, 3.39, 13.42], [0.78, 1.19, 3.24], [3.14, 6.18, 1.18], [11.57, 2.37, 5.14], [3.56, 0.69, 6.31], [6.49, 12.59, 4.99], [6.74, 2.65, 7.68], [14.04, 10.91, 9.18], [10.84, 2.5, 9.39], [9.11, 1.19, 7.71], [9.95, 12.47, 7.52], [13.57, 13.17, 10.63], [8.33, 4.9, 11.62], [0.08, 12.22, 5.61], [10.37, 6.6, 11.18], [2.73, 12.4, 6.44], [12.44, 4.71, 11.64], [12.68, 2.72, 1.02], [10.64, 12.5, 4.82], [14.23, 1.67, 5.71]]}}, "density": {"method": "The volume that VASP's r²SCAN+rVV10 gave after the learned potential's quench.", "known_error": "It was about 4% under the measured density in 32 chalcogenide glasses and films.", "g_per_cm3": 3.77}, "thermal_conductivity": {"method": "Calculated by the harmonic theory of Allen and Feldman, in r²SCAN+rVV10 without spin, by our plane-wave PAW DFT code. That relaxed the cell's atoms again at its volume, to 0.003 eV/Å, and found its force constants by perturbation theory, at 300 eV and Γ. They were interpolated to 4×4×4 wavevectors, with the long-ranged forces of the Born charges. A mode's diffusivity sums its couplings to the others by the heat flux, and we gave that sum's delta function a Gaussian's standard deviation of 0.5 meV, which is four spacings of the lower half of the modes. The modes have Bose–Einstein statistics, and the structure is frozen at every temperature. Anharmonicity, the long free paths of sound waves, any electrons' heat and a film's interfaces are left out.", "known_error": "It usually reads low, and it failed its check on changes. For about 35 chalcogenide glasses and films at room temperature, it gave a median of about 0.75 of the measured value, and 0.6 to 1.15 for eight in ten. Most bulk selenides read about 0.7, as did Ge₂Sb₂Te₅, the best-measured film, while one laboratory's films and two Te-rich glasses mostly read high. It followed the changes among bulk Ge–Ga–Se glasses, but among like tellurides it did worse than assuming none. Other temperatures are unchecked, and many such glasses soften or crystallise below 600 K.", "cautions": ["Some of these results are doubtful; see the notes after them."], "at_300_k_w_per_m_k": 0.167, "along_x_y_and_z_at_300_k_w_per_m_k": [0.169, 0.145, 0.188], "by_temperature_w_per_m_k": {"100 K": 0.142, "150 K": 0.155, "200 K": 0.161, "250 K": 0.165, "300 K": 0.167, "400 K": 0.17, "500 K": 0.171, "600 K": 0.172}, "notes_on_the_results": {"cautions": ["In this cell, some interpolated modes away from Γ are imaginary, and are left out."]}}, "dielectric_response": {"method": "Perturbation theory in r²SCAN+rVV10 by our DFT code, on one shifted k-point, with the ions' part from the harmonic modes at Γ. One soft mode can dominate that part in a cell.", "known_error": "These weren't checked against measurements, and defect levels in a quenched cell's gap can inflate them. In 99 chalcogenide cells the electronic constant was a median 6% above that of a method in VASP, and the static one 9%. In this cell, the program warned that the k-points may be too few for this response.", "electronic_dielectric_constant": 7.02, "static_dielectric_constant": 13.4, "mean_born_charges_e": {"Ge": 2.75, "S": -1.54, "Sb": 2.98, "Te": 0.12}}, "run_times": ["r²SCAN+rVV10 relaxation, perturbation theory with a field and Allen–Feldman sums in our DFT code (98 atoms): 804 s on 16 vCPUs (AMD EPYC)."]}